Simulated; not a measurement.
{"formula": "Ba2MoO5", "space_group": "P1", "property": "surface energy and band edges", "of": {"face": "(1 2 0)", "terminations": ["O, with 2 O at 0.90 Å beneath it as cut", "O, with 2 O at 0.14 Å beneath it as cut"]}, "method": {"name": "r²SCAN on a slab", "program": "dft"}, "notes": ["The cut parts a slightly buckled plane of atoms, and a face that ends in the whole plane can have very different values.", "The cut breaks 10.2 Ba–O (2.60 to 3.25 Å) bonds per nm², for the two new faces together.", "The slab's two sides differ, so its energy and stress are their means, and any pair of numbers is in the order of the terminations.", "The slab is bare and stoichiometric. A learned potential (PET-OMat) chose its cut.", "The remaining notes are on the crystal's structure and ground state.", "The gap in r²SCAN is typically 20 to 30% too narrow, by our tests."], "caution": "Some of these results are doubtful; see the notes after them.", "structure": {"cell": {"a": 4.436, "b": 11.704, "c": 11.982, "alpha": 90, "beta": 90.26, "gamma": 90.21}, "sites": [["Ba", "1a", 0, 0, 0], ["Ba", "1a", 0.0018, 0.0304, 0.3561], ["Ba", "1a", 0.0064, 0.53, 0.2794], ["Ba", "1a", 0.0198, 0.5007, 0.6353], ["Ba", "1a", 0.5083, 0.2306, 0.1346], ["Ba", "1a", 0.5209, 0.7013, 0.8562], ["Ba", "1a", 0.5223, 0.2012, 0.779], ["Ba", "1a", 0.5331, 0.7308, 0.5002], ["Mo", "1a", 0.1089, 0.929, 0.695], ["Mo", "1a", 0.4198, 0.8022, 0.1953], ["Mo", "1a", 0.4245, 0.3026, 0.4403], ["Mo", "1a", 0.9354, 0.4287, 0.9403], ["O", "1a", 0.0115, 0.8873, 0.5569], ["O", "1a", 0.0146, 0.8332, 0.8061], ["O", "1a", 0.0149, 0.1179, 0.1749], ["O", "1a", 0.021, 0.5733, 0.9057], ["O", "1a", 0.0226, 0.0733, 0.7291], ["O", "1a", 0.0281, 0.618, 0.4603], ["O", "1a", 0.0247, 0.8067, 0.1957], ["O", "1a", 0.0287, 0.3331, 0.8292], ["O", "1a", 0.0295, 0.3083, 0.4399], ["O", "1a", 0.0326, 0.3876, 0.0785], ["O", "1a", 0.504, 0.9239, 0.696], ["O", "1a", 0.5073, 0.1579, 0.4064], ["O", "1a", 0.5111, 0.1128, 0.9597], ["O", "1a", 0.508, 0.658, 0.2298], ["O", "1a", 0.5139, 0.8979, 0.3067], ["O", "1a", 0.5174, 0.3976, 0.3284], ["O", "1a", 0.5162, 0.8441, 0.0575], ["O", "1a", 0.5225, 0.6134, 0.6753], ["O", "1a", 0.5251, 0.3447, 0.578], ["O", "1a", 0.5402, 0.4228, 0.9394]], "relaxed_in": "r²SCAN", "starting_structure": "a calculated one from the Alexandria database", "slab": {"atoms": 160, "thickness_A": 17.6, "surface_cell": {"a": 11.98, "b": 14.71, "gamma": 90.2}}}, "values": {"mean_surface_energy_J_per_m2": null, "ionisation_energy_eV": null, "electron_affinity_eV": null}, "ground_state": {"method": "r²SCAN", "program": "dft", "energy_above_hull_meV_per_atom": 77, "magnetic_order": "none"}, "notes_on_the_results": {"notes": ["As cut, the slab has an electric field inside, from a polar cut or from charge that passes between its sides, and it wasn't relaxed. Another termination of this face needn't have one. Such a field tilts a slab's levels, and makes its energy depend on its thickness. So its figures are unreliable, and none is given as a value.", "The remaining notes are on the crystal's structure and ground state.", "The crystal lies 77 meV per atom above another structure of this formula, one built by analogy with a form of Ba₂IrO₅, in space group Pna2_1."], "on_the_method": {"known_error": "None applies, since it gives no value."}}, "run_times": {"this_property": ["The learned potential PET-OMat, first guess at the structure, which DFT may not use (32 atoms): 20 s on 4 vCPUs (AMD EPYC).", "The learned potential PET-OMat, screening and relaxations of candidate slabs, 5 runs (at most 128 atoms): from 2.2 min (1 face) to 20 min (15 faces) on 16 vCPUs (AMD EPYC), summing to 38 min.", "r²SCAN single point, 19 runs: from 10 s (32 atoms, 6 k-points, cell with vacuum) to 3.9 min (96 atoms, 10 k-points, cell with vacuum) on 16 vCPUs, summing to 22 min.", "r²SCAN relaxation in a fixed cell, 6 runs (cell with vacuum): from 25 s (32 atoms, 8 k-points, 7 steps) to 3.3 min (96 atoms, 4 k-points, 10 steps) on 16 vCPUs, summing to 6.8 min.", "r²SCAN single point with band energies, 4 runs: from 10 s (32 atoms, 20 k-points, bands at 1 k-point) to 3.6 min (96 atoms, 10 k-points, bands at 26 k-points, cell with vacuum) on 16 vCPUs (AMD EPYC), summing to 7.6 min.", "r²SCAN single point with band energies (32 atoms, 12 k-points, bands at 1 k-point): 33 s on 4 vCPUs (Intel Xeon).", "HSE06 single point with band energies (32 atoms, 20 k-points, bands at 2 k-points): 78 s on 32 vCPUs (Intel Xeon).", "HSE06 single point, 3 runs (cell with vacuum): from 82 s (32 atoms, 6 k-points) to 3.3 min (64 atoms, 3 k-points) on 16 vCPUs (Intel Xeon), summing to 7.8 min.", "Together these used 23 vCPU-hours.", "These runs were for 5 cuts of its faces together."]}}